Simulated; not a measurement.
{"formula": "Ba2DyCu3O7", "space_group": "Pmmm", "property": "plasma frequency and Fermi velocity", "method": {"name": "r²SCAN", "program": "Our DFT code and BoltzTraP2 26.3.1", "known_error": "In our tests on 28 metals, its plasma frequencies missed the measured ones by 13% in the median and were mostly too high, most of all in the magnets Fe and FeSn, at 1.7 and 2.6 times the measured."}, "notes": ["BoltzTraP2 interpolated the bands from 296 irreducible k-points. The sums over the Fermi surface are at 300 K, without spin–orbit coupling. The plasma frequency is Drude's, unscreened. All electrons are taken to have one mean free path λ, which isn't calculated. Correlations that make electrons heavier are left out.", "These are the figures of the magnetic order that is given, and can change much with that order.", "The remaining notes are on the crystal's structure and ground state.", "Dy is calculated as trivalent, with its 4f electrons held in the core, so their moment and levels are left out. Its PAW file is pslibrary's, regenerated with an added f projector that was set by agreement with VASP.", "Without a U, r²SCAN can turn an insulating oxide or halide with moments into a metal.", "r²SCAN can give a metal moments that are too large, or that the real one lacks, and can choose the wrong order."], "values": {"plasma_frequency_eV": 2.26, "rms_fermi_velocity_1e5_m_per_s": 3.74, "resistivity_times_mean_free_path_1e-16_ohm_m2": 37.3, "lowest_plasma_frequency_eV": 0.48, "highest_plasma_frequency_eV": 3.39, "resistivity_times_mean_free_path_along_best_axis_1e-16_ohm_m2": 17.5, "resistivity_times_mean_free_path_along_worst_axis_1e-16_ohm_m2": 649}, "structure": {"cell": {"a": 3.818, "b": 3.866, "c": 11.631}, "sites": [["Ba", "2q", 0, 0, 0.3178], ["Dy", "1a", 0, 0, 0], ["Cu", "1h", 0.5, 0.5, 0.5], ["Cu", "2t", 0.5, 0.5, 0.1449], ["O", "1d", 0.5, 0, 0.5], ["O", "2r", 0, 0.5, 0.1218], ["O", "2s", 0.5, 0, 0.1221], ["O", "2t", 0.5, 0.5, 0.341]], "relaxed_in": "r²SCAN", "starting_structure": "a calculated one from the Materials Project"}, "ground_state": {"method": "r²SCAN", "program": "our DFT code", "energy_above_hull_meV_per_atom": 9, "magnetic_order_without_4f_moments": "antiferromagnetic"}, "notes_on_the_results": {"notes": ["The plasma frequency is 3.39 eV along b, 1.92 along a and 0.48 along c, with a root mean square of 2.26. On their own k-mesh, these sums have 0.19 states per eV and atom at the Fermi level.", "The resistivity times λ is 17.5 × 10⁻¹⁶ Ω m² along b, 45.5 along a and 649 along c, with a harmonic mean of 37.3."]}, "run_times": {"this_property": ["Our DFT code, r²SCAN single point with band energies, 5 runs (26 atoms, 243 k-points, spin-polarised): from 44 s (bands at 50 k-points) to 2.5 min (bands at 320 k-points) on 16 vCPUs (AMD EPYC), summing to 7.7 min.", "BoltzTraP2, band interpolation and Boltzmann transport, 3 runs (26 atoms, 16 bands): from 3 s (50 irreducible k-points) to 3 s (296 irreducible k-points) on 4 vCPUs (Intel Xeon), summing to 9 s.", "Together these used 2.1 vCPU-hours."]}}